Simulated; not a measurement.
{"formula": "Ca2Ru3O8", "space_group": "C2/m", "property": "relaxed structure and formation energy", "method": {"name": "r²SCAN", "program": "dft", "known_error": "On oxides and halides in our tests, it missed measured formation enthalpies by 0.07 eV per atom and volumes by 1% on average. Its competing phases and elements may have used any of our builds. Put on one zero, their energies agreed within 0.13 meV per atom in nine of ten, but about one magnetic run in fifty ended in another state."}, "notes": ["DFT took every step of the relaxation. No distortion of lower symmetry was looked for, except any that an order of spins or orbitals brings, so the crystal may be unstable against one.", "The hull is built from a list of measured and predicted phases of these elements, in the same method. Most of those were relaxed by a learned potential and then loosely by DFT, which in a few left the potential's cell as it was.", "In our tests the cohesive energies of 22 transition metals missed by 0.4 eV per atom on average, and a compound carries its elements' errors in proportion.", "A label such as Ru1 counts that element's sites, in the structure's order.", "The formation energy is relative to fcc Ca, hcp Ru and O₂ molecules.", "Its gap is called direct or indirect in the zone of the magnetic cell, which is twice as large as the crystal's primitive cell and folds its bands.", "The calculation leaves out spin–orbit coupling, which is strong on Ru, and can change or remove the moments, and with them the order and any gap.", "r²SCAN can choose the wrong magnetic order, or give one to a crystal that really has none."], "caution": "Some of these results are doubtful; see the notes after them.", "values": {"formation_energy_eV_per_atom": -1.837, "energy_above_hull_meV_per_atom": 35, "cohesive_energy_eV_per_atom": 5.36, "band_gap_eV": 0.37, "gap_is_direct": false, "least_direct_gap_eV": 0.4, "density_g_per_cm3": 5.11, "volume_Å3_per_atom": 12.78, "magnetic_order": "antiferromagnetic", "kind_of_order_is_decided_in_this_method": true, "net_moment_μB_per_formula_unit": 0.0, "dimensions_of_bonding": 3, "is_polar": false, "nearest_neighbours_Å": {"Ru–O": 1.96, "Ca–O": 2.3}, "neighbours": {"Ca": "6 O at 2.30 to 2.43 Å [distorted CaO₆ trigonal prism]", "Ru1": "6 O at 2.01 Å [RuO₆ octahedron, angles 84 to 96°]", "Ru2": "6 O (2 at 1.96, 2 at 1.98 and 2 at 2.08 Å) [RuO₆ octahedron, angles 77 to 102°]", "O1": "3 Ru (1 at 2.01 and 2 at 2.08 Å) and 1 Ca at 2.37 Å", "O2": "2 Ru at 1.96 Å (102° apart) and 1 Ca at 2.30 Å", "O3": "2 Ru at 1.98 and 2.01 Å (98° apart) and 2 Ca at 2.31 and 2.43 Å"}, "shortest_distances_of_other_pairs_Å": {"Ru–Ru": 3.01, "Ca–Ru": 3.38, "Ca–Ca": 3.68}, "lowest_mixture_of_other_formulas": [{"formula": "CaRuO3", "space_group": "Pnma", "share_of_atoms": 0.769, "formation_energy_eV_per_atom": -2.075, "structure_is_from": "the Materials Project"}, {"formula": "RuO2", "space_group": "P4_2/mnm", "share_of_atoms": 0.231, "formation_energy_eV_per_atom": -1.193, "structure_is_from": "the Materials Project"}], "energy_above_that_mixture_meV_per_atom": 35}, "structure": {"cell": {"a": 11.111, "b": 6.291, "c": 5.067, "beta": 110.21}, "sites": [["Ca", "4i", 0.2776, 0, 0.8402], ["Ru", "2a", 0, 0, 0], ["Ru", "4h", 0, 0.258, 0.5], ["O", "4i", 0.0982, 0, 0.4168], ["O", "4i", 0.4013, 0, 0.5588], ["O", "8j", 0.1086, 0.2183, 0.9]], "relaxed_in": "r²SCAN", "before_relaxation": {"source": "a calculated one from the Alexandria database", "space_group": "C2/m", "cell": {"a": 11.38, "b": 6.103, "c": 5.246, "beta": 110.76}, "sites": [["Ca", "4i", 0.2719, 0, 0.8341], ["Ru", "2a", 0, 0, 0], ["Ru", "4h", 0, 0.2664, 0.5], ["O", "4i", 0.0968, 0, 0.4117], ["O", "4i", 0.3906, 0, 0.5588], ["O", "8j", 0.1069, 0.2247, 0.8959]]}}, "notes_on_the_results": {"notes": ["Through its 6 O, Ca shares edges with 2 Ca and 3 Ru, and corners with 7 Ru. Through its 6 O, Ru1 shares edges with 2 Ca and 4 Ru, and corners with 6 Ca. Through its 6 O, Ru2 shares edges with 2 Ca and 4 Ru, and corners with 4 Ca.", "Started from a learned potential's guess instead, DFT relaxes the crystal into another form, which isn't clearly lower.", "No other structure of this formula was found to lie lower.", "Without a U, the gap in r²SCAN of a compound with moments on an open d shell can be several times too narrow."]}, "run_times": {"relaxation_and_ground_state": ["The learned potential PET-MAD, first guess at the structure, which DFT may not use (13 atoms): 11 s on 4 vCPUs (Intel Xeon).", "r²SCAN single point, 11 runs (13 atoms): from 9 s (120 k-points, light settings) to 22 s (120 k-points, spin-polarised, light settings) on 4 vCPUs (AMD EPYC), summing to 2.8 min.", "r²SCAN single point, 40 runs (spin-polarised): from 7 s (13 atoms, 135 k-points, light settings) to 47 s (26 atoms, 128 k-points) on 16 vCPUs (AMD EPYC), summing to 12 min.", "r²SCAN relaxation, 11 runs (spin-polarised): from 15 s (13 atoms, 100 k-points, 5 steps) to 1.7 min (26 atoms, 126 k-points, 10 steps) on 16 vCPUs (AMD EPYC), summing to 8.2 min.", "r²SCAN single point (13 atoms, 120 k-points, spin-polarised, light settings): 3.7 min on 4 vCPUs (AMD EPYC).", "r²SCAN single point with band energies, 2 runs (26 atoms, 126 k-points, spin-polarised): 40 s (bands at 104 k-points) and 64 s (bands at 267 k-points) on 16 vCPUs (AMD EPYC).", "Together these used 6.4 vCPU-hours."]}}